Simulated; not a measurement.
{"formula": "Ga3AlO6", "space_group": "R-3", "property": "relaxed structure and formation energy", "method": {"name": "r²SCAN", "program": "dft", "known_error": "On oxides and halides in our tests, it missed measured formation enthalpies by 0.07 eV per atom and volumes by 1% on average. Its competing phases and elements may have used one too. Put on one zero, their energies agreed within 0.13 meV per atom in nine of ten, but about one magnetic run in fifty ended in another state."}, "notes": ["A learned potential took the relaxation's first steps, and DFT finished it. No distortion of lower symmetry was looked for, except any that an order of spins or orbitals brings, so the crystal may be unstable against one.", "The hull is built from a list of measured and predicted phases of these elements, in the same method. Most of those were relaxed by a learned potential and then loosely by DFT, which in a few left the potential's cell as it was.", "A label such as Ga1 counts that element's sites, in the structure's order.", "The formation energy is relative to α-Ga, fcc Al and O₂ molecules.", "Our list of phases has no other structure of this formula, so none was compared.", "The gap in r²SCAN is typically 20 to 30% too narrow, by our tests."], "structure": {"cell": {"a": 4.929, "c": 26.675}, "sites": [["Ga", "6c", 0, 0, 0.0737], ["Ga", "6c", 0, 0, 0.1784], ["Ga", "6c", 0, 0, 0.3213], ["Al", "6c", 0, 0, 0.4258], ["O", "18f", 0.001, 0.2994, 0.3759], ["O", "18f", 0.0109, 0.6955, 0.1246]], "relaxed_in": "r²SCAN", "before_relaxation": {"source": "an ordered model of a disordered alloy, made by putting other elements into a structure from the Materials Project or the Crystallography Open Database and relaxing it with the learned potential PET-OMat", "space_group": "R-3", "cell": {"a": 5.003, "c": 27.016}, "sites": [["Ga", "6c", 0, 0, 0.0736], ["Ga", "6c", 0, 0, 0.1789], ["Ga", "6c", 0, 0, 0.3207], ["Al", "6c", 0, 0, 0.4258], ["O", "18f", 0.0011, 0.2982, 0.3761], ["O", "18f", 0.0121, 0.6956, 0.1245]]}}, "values": {"formation_energy_eV_per_atom": -2.371, "energy_above_hull_meV_per_atom": 21, "cohesive_energy_eV_per_atom": 5.29, "band_gap_eV": 4.21, "gap_is_direct": false, "least_direct_gap_eV": 4.36, "density_g_per_cm3": 5.9, "volume_Å3_per_atom": 9.35, "magnetic_order": "none", "dimensions_of_bonding": 3, "is_polar": false, "nearest_neighbours_Å": {"Al–O": 1.87, "Ga–O": 1.91}, "neighbours": {"Ga1": "6 O (3 at 1.92 and 3 at 2.04 Å) [GaO₆ octahedron, angles 81 to 103°]", "Ga2": "6 O (3 at 1.92 and 3 at 2.10 Å) [GaO₆ octahedron, angles 78 to 103°]", "Ga3": "6 O (3 at 1.91 and 3 at 2.07 Å) [GaO₆ octahedron, angles 76 to 103°]", "Al": "6 O (3 at 1.87 and 3 at 1.98 Å) [AlO₆ octahedron, angles 80 to 101°]", "O1": "3 Ga (1 at 1.91, 1 at 1.92 and 1 at 2.07 Å) and 1 Al at 1.98 Å", "O2": "1 Al at 1.87 Å and 3 Ga (1 at 1.92, 1 at 2.04 and 1 at 2.10 Å)"}, "shortest_distances_of_other_pairs_Å": {"Ga–Al": 2.79, "Ga–Ga": 2.79, "Al–Al": 3.96}, "lowest_mixture_of_other_formulas": [{"formula": "Ga2O3", "space_group": "C2/m", "share_of_atoms": 0.75, "formation_energy_eV_per_atom": -2.087, "structure_is_from": "the Materials Project"}, {"formula": "Al2O3", "space_group": "R-3c", "share_of_atoms": 0.25, "formation_energy_eV_per_atom": -3.308, "structure_is_from": "the Materials Project"}], "energy_above_that_mixture_meV_per_atom": 21}, "measured": ["Measured on Al0.5Ga1.5O3 (alloy, monoclinic beta, C2/m): band gap 5.15 eV (film, XPS energy loss onset)."], "notes_on_the_results": {"notes": ["Through its 6 O, Ga1 shares a face with 1 Ga, edges with 3 Al, and corners with 9 Ga (Ga–O–Ga 118 to 132°). Through its 6 O, Ga2 shares a face with 1 Ga, edges with 3 Ga, and corners with 3 Ga (Ga–O–Ga 129°) and 6 Al. Through its 6 O, Ga3 shares a face with 1 Al, edges with 3 Ga, and corners with 6 Ga (Ga–O–Ga 118 to 132°) and 3 Al. Through its 6 O, Al shares a face with 1 Ga, edges with 3 Ga, and corners with 9 Ga.", "No moments survive from a start with parallel spins.", "The band gap is indirect, from a point near k = (0.15, 0.15, 0) to Γ. The least direct gap lies at Γ. Here k is in the reciprocal axes of the conventional cell."]}, "run_times": {"relaxation_and_ground_state": ["The learned potential PET-MAD, first guess at the structure, which DFT may not use (20 atoms): 12 s on 4 vCPUs (Intel Xeon).", "r²SCAN single point, 2 runs (20 atoms): 7 s (50 k-points, spin-polarised) and 17 s (242 k-points) on 4 vCPUs.", "r²SCAN relaxation (20 atoms, 50 k-points, 5 steps): 7 s on 4 vCPUs (AMD EPYC 9R45).", "r²SCAN single point with band energies, 2 runs (20 atoms, 50 k-points): 10 s (bands at 79 k-points) and 12 s (bands at 22 k-points) on 4 vCPUs (Intel Xeon).", "Together these used 4.3 vCPU-minutes."]}}